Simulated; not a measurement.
{"formula": "K2UZr2Se6", "space_group": "C2/m", "property": "Bader charges", "method": {"name": "r²SCAN+rVV10, with Bader's analysis of the density", "program": "our DFT code", "known_error": "In our tests on over 100 crystals, our DFT code's and VASP's mean charges of an element differed by 0.01 e in the median, and by about 0.3 e at most, in perchlorates, where our DFT code's match a calculation with all the electrons."}, "notes": ["A Bader charge is not an oxidation state: in a salt it's usually smaller, and in an alloy it also counts how the atoms share the space.", "Our own script averages the atoms' charges, and gives any maximum of the density on a bond between two like atoms of a non-metal or metalloid to those atoms.", "Electrons between the atoms, as in an electride, count as an atom's unless the density has a maximum there.", "The values leave out spin–orbit coupling.", "The remaining notes are on the crystal's structure and ground state.", "A partly filled 5f shell has several states in r²SCAN, and a calculation can end in one that is up to 0.1 eV per atom above the lowest, with another gap and another ranking of the magnetic orders. In our tests, r²SCAN's volumes for metals with moments on uranium ran from 4% too small to 7% too large.", "DFT can miss strong correlation in the 5f bands of uranium, so the real states at the Fermi level may be quite different.", "r²SCAN+rVV10 can give a metal moments that are too large, or that the real one lacks, and can choose the wrong order."], "caution": "The crystal's structure or ground state is in some doubt; see the notes after the results.", "values": {"mean_charges_e": {"K": 0.81, "U": 1.84, "Zr": 1.92, "Se": -1.22}, "mean_basin_volumes_Å3": {"K": 21.7, "U": 21.4, "Zr": 14.3, "Se": 36.1}}, "structure": {"cell": {"a": 6.809, "b": 11.904, "c": 8.105, "beta": 105.87}, "sites": [["K", "4g", 0, 0.1621, 0], ["U", "2c", 0, 0, 0.5], ["Zr", "4h", 0, 0.3329, 0.5], ["Se", "4i", 0.2882, 0, 0.2945], ["Se", "8j", 0.2416, 0.1747, 0.7046]], "relaxed_in": "r²SCAN+rVV10", "starting_structure": "a calculated one from the Alexandria database"}, "ground_state": {"method": "r²SCAN+rVV10", "program": "our DFT code", "energy_above_hull_meV_per_atom": 27, "magnetic_order": "antiferromagnetic", "kind_of_order_is_decided_in_this_method": false}, "notes_on_the_results": {"notes": ["The remaining notes are on the crystal's structure and ground state.", "The ground state's moments on uranium are the spins alone, without the orbital moments that spin–orbit coupling brings. The real moments on uranium, and their order, may be quite different, and in many such metals they vanish.", "The magnetic order is undecided, since the lowest states are too close to rank with confidence."]}, "run_times": {"this_property": ["Our DFT code, r²SCAN+rVV10 single point with Bader charges (22 atoms, 180 k-points, spin-polarised): 5.4 min on 16 vCPUs (Intel Xeon)."]}}